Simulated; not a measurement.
{"formula": "RbKThBr6", "space_group": "P-31c", "property": "band gap", "method": {"name": "HSE06, without phonons or spin–orbit coupling, but for the values that name the coupling", "program": "dft"}, "notes": ["HSE06's band edges were sought on its k-mesh, at points where the ground state's bands lie at or near their edges, and where its own levels pointed to a narrower gap. So a place that symmetry doesn't fix is usually taken from those bands, and is only rough.", "The change that spin–orbit coupling makes to the gap is from HSE06 made self-consistent with it.", "Coordinates of k are in the reciprocal axes of the conventional cell."], "values": {"band_gap_eV": 5.68, "gap_type": "indirect", "valence_top_at": "near k = (0.67, −0.33, 0.33)", "conduction_bottom_at": "M", "least_direct_gap_eV": 5.72, "least_direct_gap_at": "M", "band_gap_with_spin_orbit_eV": 5.59, "gap_type_with_spin_orbit": "indirect, but nearly direct", "least_direct_gap_with_spin_orbit_eV": 5.6}, "structure": {"cell": {"a": 8.076, "c": 13.134}, "sites": [["Rb", "2b", 0, 0, 0], ["K", "2c", "1/3", "2/3", 0.25], ["Th", "2d", "2/3", "1/3", 0.25], ["Br", "12i", 0.0385, 0.384, 0.6261]], "relaxed_in": "r²SCAN+rVV10", "starting_structure": "a calculated one from the Alexandria database"}, "ground_state": {"method": "r²SCAN+rVV10", "program": "dft", "energy_above_hull_meV_per_atom": 46, "band_gap_eV": 4.5, "band_gap_with_spin_orbit_eV": 4.38, "magnetic_order": "none"}, "notes_on_the_results": {"on_the_method": {"known_error": "In our tests on ten ionic halides to which it gave 4 to 6 eV, HSE06 was 1.1 to 2.6 eV narrower than the measured band gap."}}, "run_times": {"this_property": ["HSE06 single point with band energies, 2 runs (18 atoms): 37 s (2×2×2 k-mesh, bands at 1 k-point) and 53 s (12 k-points, bands at 2 k-points) on 16 vCPUs (Intel Xeon).", "HSE06+SOC single point with band energies (18 atoms, 2×2×2 k-mesh, bands at 1 k-point): 92 s on 32 vCPUs (Intel Xeon).", "Together these used 73 vCPU-minutes."]}}